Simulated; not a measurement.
{"formula": "Hg2Cd", "space_group": "I4/mmm", "property": "Seebeck coefficient against doping and temperature", "of": {"carriers": "electrons"}, "method": {"name": "Boltzmann equation at a constant relaxation time, on HSE06's bands with spin–orbit coupling, as our own script fitted them to its levels and r²SCAN's", "program": "The DFT code and BoltzTraP2 26.3.1", "known_error": "In our tests on five undoped semimetals at 300 K, it had the wrong sign in two, and missed the measured coefficients by 8 to 79 μV/K, while it gave another, Fe₂VAl, a false gap of about 1 eV. In later tests with the DFT code on ScAs and WSi₂, whose bands overlap by over 1 eV, it had the right signs, and missed their small coefficients by up to 7 μV/K. Our only test on a doped crystal whose bands overlap by over 0.1 eV in r²SCAN was Cu₃SbSe₄, which is really a semiconductor, and there it missed measured coefficients by up to 370 μV/K."}, "notes": ["Each mass is that of one parabolic band with as many electrons and the same conductivity or Seebeck coefficient. Those are of the electrons alone, and count the undoped crystal's own among them.", "The values without an axis are for grains of all orientations side by side.", "While one sign of carrier conducts, the coefficient depends on how the relaxation time changes with energy, and not on its length. The second set of values has scattering in proportion to the density of states, which in doped crystals missed measurements by more, nearly always falling short, and sometimes had the wrong sign. Among undoped semimetals it had the measured sign in CoSi, NbP, NbAs, TaAs and ScAs, but on r²SCAN's bands not in Fe₂VAl.", "Doping only moves the Fermi level in the static crystal's bands, which is crude at 10²¹ per cm³. Phonon drag and polarons are left out, and whether the crystal can be so doped or so heated isn't calculated."], "caution": "Some of these results are doubtful; see the notes after them.", "structure": {"cell": {"a": 4.082, "c": 8.589}, "sites": [["Hg", "4e", 0, 0, 0.3328], ["Cd", "2a", 0, 0, 0]], "relaxed_in": "r²SCAN", "starting_structure": "a calculated one from the Materials Project"}, "values": {"seebeck_coefficient_microvolt_per_K": null}, "ground_state": {"method": "r²SCAN", "program": "dft", "energy_above_hull_meV_per_atom": 8, "magnetic_order": "none"}, "notes_on_the_results": {"notes": ["The fit to HSE06's levels misses by more than our check allows. The interpolation misses further points by about 30 meV, which is more than our check allows. So the figures are only a guide, and aren't counted as this crystal's values.", "The bands are r²SCAN's, corrected by a fit to HSE06's own levels at 74 k-points. Near the edges the fit misses a point that is left out of it by about 191 meV, on average.", "The bands have an overlap of 4.39 eV, against an overlap of 3.75 eV in r²SCAN with spin–orbit coupling. A narrow gap or an overlap can change much with the method, and these results with it.", "Within 0.3 eV of their bottom, the conduction bands have minima at a point near k = (0.39, 0.39, 1) (4 valleys). Here k is in the reciprocal axes of the conventional cell. Near the valence band's top the fit misses one of HSE06's own levels by 64 meV. Valleys with a barrier of under 15 meV between them count as one.", "BoltzTraP2 interpolated the bands from 844 k-points that symmetry leaves distinct, and misses further points in and around the overlap by about 30 meV.", "If the real crystal has a gap, even HSE06 may leave it too narrow or closed, since the structure was relaxed without one, which can move the bonds that set it.", "The undoped crystal's own electrons and holes change the coefficient by 10 μV/K or more up to 10²¹ per cm³ at 300 K, up to 10²¹ at 600 K and up to 10²¹ at 900 K, and the second set's often at heavier doping and lower temperature too. Those values, of which some even have their sign reversed, hang on the overlap, and on giving electrons and holes the same relaxation time.", "The undoped values hang on the overlap, and the coefficient above all on the assumption that electrons and holes have the same relaxation time. At 600 and 900 K the two sets disagree even in its sign, so the bands alone don't settle it.", "The highest power factor is sought among the dopings of 10¹⁷ to 10²¹ per cm³ that give the coefficient the carriers' own sign, and leave the Fermi level within 0.5 eV of the overlap. At 600 and 900 K there is no such doping. At 300 K its coefficient is under 100 μV/K in size, so the carriers' own conduction of heat would leave a poor thermoelectric.", "The remaining notes are on the crystal's structure and ground state.", "Learned potentials relaxed some other structures of this formula and put them higher, and DFT didn't calculate them, so one may still be lower."]}, "run_times": {"this_property": ["r²SCAN+SOC single point with band energies, 4 runs (3 atoms, 800 k-points): from 23 s (bands at 12 k-points) to 39 s (bands at 66 k-points) on 4 vCPUs (Intel Xeon), summing to 1.9 min.", "r²SCAN+SOC single point with band energies, 7 runs (3 atoms, 800 k-points): from 7 s to 19 s (both of those: bands at 133 k-points) on 16 vCPUs, summing to 86 s.", "Gaussian-process model of a hybrid's correction to the bands, 5 runs: 1 to 2 s each on 4 vCPUs (AMD EPYC), summing to 9 s.", "HSE06+SOC single point with band energies, 4 runs (3 atoms, 75 k-points, light settings): from 30 s (bands at 3 k-points) to 52 s (bands at 20 k-points) on 16 vCPUs (Intel Xeon), summing to 2.6 min.", "BoltzTraP2, band interpolation and Boltzmann transport (3 atoms, 6 bands, 844 irreducible k-points): 53 s on 4 vCPUs (AMD EPYC).", "BoltzTraP2, band interpolation and search for valleys (3 atoms, 6 bands, 844 irreducible k-points): 47 s on 4 vCPUs (AMD EPYC).", "Together these used 80 vCPU-minutes."]}}